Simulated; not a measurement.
{"formula": "Ag3Bi3MnSe8", "space_group": "R-3m", "property": "orbital make-up of the electronic states", "method": {"name": "r²SCAN+rVV10, with Löwdin's projections of the states", "program": "our DFT code", "known_error": "In our tests on 61 crystals, our DFT code and VASP agreed within 0.05 eV on a centre and 1 point on a share nine times in ten, but another choice of orbitals often changes a share by 10 to 60% of itself, and typically moves a centre by 0.1 eV, or by 0.3 for an early metal's d and 0.7 for a metal's p."}, "notes": ["Our DFT code projects the states on free atoms' orbitals, made orthogonal by Löwdin's method, and our own script averages over energy, so counts and shares are approximate.", "A shell's centre is the mean energy of the middle 80% of its filled states, over all its element's atoms, and its marks are the means around their 10% and 90% points. Its count includes its share of the bonds, so a formally empty shell has one too.", "Energies are from the Fermi level, and states are counted down to −12 eV, or −17 for Bi 6s, Bi 6p and Se 4p. A shell may have gaps between its marks, so its centre is a mean and needn't be a level. Weight in a distant band can pull a mark far out, and the centre too.", "Densities of states are of both spins, and are converged to about 5%, except beside narrow peaks and in dips. Those at the Fermi level are averaged over about 0.1 eV, so beside a steep edge they take in its tail.", "The rest of the states lies in shells that aren't named, such as most elements' outer s, or in no orbital, as between the atoms. Most metals' empty p shells aren't projected on, so their neighbours' counts and shares take in part of that weight.", "These states are calculated without spin–orbit coupling, which would split Bi 6p and Se 4p.", "The remaining notes are on the crystal's structure and ground state.", "Without a U, r²SCAN+rVV10 can turn an insulating sulfide or selenide with moments into a metal, as r²SCAN did GaV₄S₈ in our tests, though most such metals had no gap in HSE06 either.", "r²SCAN+rVV10 can give a metal moments that are too large, or that the real one lacks, and can choose the wrong order."], "values": {"filled_shells": {"Ag 4d": {"electrons_per_atom": 9.8, "centre_eV": -3.79, "lower_mark_eV": -4.8, "upper_mark_eV": -2.2}, "Bi 6s": {"electrons_per_atom": 2.0, "centre_eV": -10.63, "lower_mark_eV": -14.1, "upper_mark_eV": -4.2}, "Bi 6p": {"electrons_per_atom": 2.4, "centre_eV": null, "lower_mark_eV": null, "upper_mark_eV": -1.3}, "Mn 3d": {"electrons_per_atom": 5.3, "centre_eV": -3.48, "lower_mark_eV": -4.5, "upper_mark_eV": -1.8}, "Se 4p": {"electrons_per_atom": 4.6, "centre_eV": -2.92, "lower_mark_eV": -5.2, "upper_mark_eV": -0.8}}, "states_at_the_fermi_level_per_eV_per_atom": 0.35, "mean_states_per_eV_per_atom_in_ranges_from_the_fermi_level": {"−1.5 to 0 eV": 0.55, "−0.3 to 0 eV": 0.33, "0 to 0.3 eV": 0.3, "0 to 1.5 eV": 0.15}, "shares_at_the_fermi_level_percent": {"Se 4p": 70, "Mn 3d": 10, "Ag 4d": 9, "Bi 6s": 5, "Bi 6p": 3, "the rest": 3}, "states_at_the_fermi_level_per_eV_per_atom_of_its_element": {"Ag 4d": 0.16, "Bi 6s": 0.094, "Bi 6p": 0.049, "Mn 3d": 0.5, "Se 4p": 0.45}}, "structure": {"cell": {"a": 8.136, "c": 19.504}, "sites": [["Ag", "9d", 0.5, 0, 0.5], ["Bi", "9e", 0.5, 0, 0], ["Mn", "3a", 0, 0, 0], ["Se", "6c", 0, 0, 0.2449], ["Se", "18h", 0.1486, 0.8514, 0.0799]], "relaxed_in": "r²SCAN+rVV10", "starting_structure": "a calculated one from the Alexandria database"}, "ground_state": {"method": "r²SCAN+rVV10", "program": "our DFT code", "energy_above_hull_meV_per_atom": 45, "magnetic_order": "ferromagnetic"}, "notes_on_the_results": {"notes": ["Part of Bi 6p lies far down, among the s bands, which pull its lower mark down to −11.4 eV, and can pull its centre too, which comes out at −4.25 eV, so neither is given as a value.", "Within 1.5 eV of the Fermi level the density of states, per eV and atom and averaged over about 0.1 eV, is highest (0.69) at the lower end of that range. Unaveraged, it is under 0.002, as in a gap or a very light band, from about +0.52 to +0.97 eV.", "The remaining notes are on the crystal's structure and ground state.", "The ground state's Fermi level lies about 0.5 eV below a gap of about 0.4 eV, with 2 holes between them for every 15 atoms."]}, "run_times": {"this_property": ["Our DFT code, r²SCAN+rVV10 single point with density of states (15 atoms, 6×6×6 k-mesh, 10×10×10 k-mesh for the density of states, spin-polarised): 1.8 min on 16 vCPUs (AMD EPYC)."]}}